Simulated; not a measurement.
{"formula": "Zr3Rh4Ge4", "space_group": "Immm", "property": "optical response and colour of a metal", "method": {"name": "r²SCAN", "program": "dft", "known_error": "In our tests on 21 metals, its reflectance near 633 nm missed the measured one by 4 percentage points in the median, but by 19 to 28 in copper, TiN and AuAl₂, and in an earlier test by 38 in VN."}, "notes": ["The spectrum is that of independent particles, without local fields or spin–orbit coupling. The free electrons' damping isn't calculated, but taken as 0.1 eV. The transitions between bands are smeared by 0.1 eV, and their lifetimes, which would smooth peaks and dips, are left out.", "A reflectance is a flat surface's at normal incidence, and the colour is that of its mirror reflection in daylight. They and ε are means over polarisations. The film is free-standing and has that mean ε, and the sunlight is AM1.5G. The sphere is far smaller than the wavelength, and a value for a range is a mean over photon energy.", "The lowest plasmon is taken as the first energy at which ε₁ rises through zero with an ε₂ under 2, or under 5 if that zero is sharp. The strongest peak of energy loss can lie far higher. Over 8 eV ε₁ often grazes zero, so the plasmon can be many eV wide, and another zero could have counted. Its energy hasn't been tested against measurement."], "values": {"unscreened_plasma_energy_of_free_electrons_eV": 3.06, "least_unscreened_plasma_energy_over_polarisations_eV": 2.38, "polarisation_of_plasmon_and_onset": "along a", "lowest_plasmon_eV": 19.31, "interband_onset_eV": null, "reflectance_percent": {"450 nm": 50, "550 nm": 54, "633 nm": 53, "650 nm": 53}, "permittivity_at_633_nm": {"ε1": 6.2, "ε2": 24}, "interband_ε2": {"0.5 eV": 42, "0.75 eV": 24, "1 eV": 19, "1.25 eV": 28, "1.5 eV": 28, "2 eV": 24, "3 eV": 15, "5 eV": 9.9}, "colour_CIELAB": {"L*": 78, "a*": -1, "b*": 3, "C*": 3}, "sunlight_absorbed_by_an_opaque_piece_percent": 46, "daylight_through_a_10_nm_film_percent": 21, "width_of_hyperbolic_range_eV": 0.0, "absorption_of_a_small_sphere_in_water_um2_per_um3": {"400 to 700 nm": 13, "700 to 1350 nm": 4.4}, "mean_interband_ε2_from_800_to_2500_nm": 26}, "structure": {"cell": {"a": 3.909, "b": 6.97, "c": 13.325}, "sites": [["Zr", "2a", 0, 0, 0], ["Zr", "4j", 0.5, 0, 0.3749], ["Rh", "8l", 0, 0.296, 0.3255], ["Ge", "4h", 0, 0.1953, 0.5], ["Ge", "4i", 0, 0, 0.2162]], "relaxed_in": "r²SCAN", "starting_structure": "a calculated one from the Alexandria database"}, "ground_state": {"method": "r²SCAN", "program": "dft", "energy_above_hull_meV_per_atom": 25, "magnetic_order": "none"}, "notes_on_the_results": {"notes": ["The free electrons' plasma energy is 3.06 eV (4.0 along a, 2.4 along b and 2.6 along c). The plasmon is given for light polarised along a, where the crystal conducts best. That polarisation's ε₁ first rises through zero at 1.00 eV, but with an ε₂ of 19 that is too damped to count as a plasmon. The lowest zero that is sharp, or has little loss, is the plasmon at 19.31 eV.", "Up to 8 eV, the mean ε₂ of the transitions between bands has a local peak of 30 at 1.4 eV. For light polarised along a, the ε₂ of the transitions between bands is already over 1 at 0.3 eV, the lowest energy that is looked at, so no onset is given. A clear window, in which it stays under 1 just above the plasmon, is looked for only where the plasmon lies under 5 eV.", "At 633 nm, by axis, ε is 1.7 + 22i along a, 9.1 + 32i along b and 7.7 + 18i along c. Depending on the polarisation, it reflects 54% along a, 58% along b and 47% along c, a contrast of 11 points.", "The absorption of a small sphere of it in water has no strong, clear peak between 0.5 and 5 eV, but rises to 47 μm² per μm³ by 5 eV. The sphere's plasmon needs ε₁ near −3.5 and a small ε₂.", "From 2.09 eV to 3.64 eV, ε₁ is negative for one polarisation and positive for another, and that is the widest of several such stretches. But to count as hyperbolic it has to be larger in size than ε₂ in both, and no such range is 0.05 eV wide. Within that stretch it comes nearest at 2.90 eV, where ε is 0.64 + 12i along a, −4.4 + 15i along b and 6.5 + 21i along c."]}, "run_times": {"this_property": ["r²SCAN single point with independent-particle optics (11 atoms, 432 k-points, 171 bands, k·p interpolation between the k-points): 2.7 min on 4 vCPUs (AMD EPYC)."]}}